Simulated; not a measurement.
{"material": "amorphous SiO₂/largely crystalline HfO₂ with an oxide layer of 50% B and 50% P", "family": "dipole layers between amorphous silica and largely crystalline hafnia", "design": {"dopant": "P", "codopant": "B", "share": 50}, "added_cations_1e14_per_cm2": {"B": 3.63, "P": 3.63}, "method": "Learned potentials made this structure. NEP89 quenched the two films, and PET-MAD relaxed them, and then, with every mass set to 25 u, melted the middle of the stack at 5000 K, held it at 3200 K for 4.5 ps, cooled it to 1400 K in 9 ps and then to 100 K, and relaxed it. r²SCAN at 500 eV (PAW, Γ point, dipole correction) then relaxed it for up to 12 steps, towards 0.12 eV/Å. Atoms tagged 0 stayed where the potentials put them, and those tagged 2 moved as one body. The undoped stacks' and crystalline oxides' values were calculated beforehand in the DFT code, with the same PAW files. A threshold shift is the vacuum step of a blank, which is the same stack with a layer of HfO₂, less this stack's. In trials with P alone, no chain of bonds joined the silica to the hafnia in 3 of 16 cells. The shift of such a cell is that of two separate faces with the oxide between them, and not of a bonded gate stack.", "check_against_measurements": "This method missed its check: for six elements, differences between mean shifts were 0.32 V off, where 0.25 was allowed and predicting no change gives 0.44. That supports a large change's direction, and not its size. The other quantities are unchecked. No measured shift was compared for B. No measured shift was compared for P.", "limits": "There is no silicon channel, gate metal or fixed charge, and the layer was put at the interface by hand. The potentials have no explicit long-range electrostatics. PET-MAD's energies favour large dipoles more than r²SCAN's do, so it probably exaggerates differences between layers. The slab's free faces can set its gap. The melt's height is fixed by an assumed volume for each oxide, which the added thickness mostly repeats.", "note": "This is one small glass. Its step scatters from glass to glass by 0.6 to 1.2 V, depending on the layer, so only the mean of many is a prediction. A state's shares are as the DFT code divides it among the atoms, and another division would give other shares.", "zero_of_the_shifts": "The blank only adds HfO₂ to HfO₂, which should shift nothing, yet its vacuum step lies 0.26 ± 0.05 V from that of the stack with no layer, for an unknown cause. So the zero of these shifts is unsure by about that much, and those from the blank were mostly more negative than the measured ones.", "threshold_shift_of_all_cells_V": {"mean": -0.343, "standard_error": 0.113, "cells": 126, "mean_from_the_stack_with_no_layer": -0.078}, "r2SCAN": {"vacuum_step_hafnia_less_silica_eV": -0.375, "slab_gap_eV": 3.723, "highest_filled_state_shares": {"O": 0.94, "Si": 0.0, "Hf": 0.01, "P": 0.05, "B": 0.0}, "lowest_empty_state_shares": {"O": 0.46, "Si": 0.0, "Hf": 0.54, "P": 0.0, "B": 0.0}, "threshold_shift_V": -1.04, "largest_force_left_eV_per_angstrom": 0.104, "dopants": {"B": {"effective_coordination_number": 3.18, "oxygen_bond_angstrom": 1.392, "share_of_its_oxygens_on_Si": 0.2, "share_of_its_oxygens_on_Hf": 0.3}, "P": {"effective_coordination_number": 3.89, "oxygen_bond_angstrom": 1.534, "share_of_its_oxygens_on_Si": 0.25, "share_of_its_oxygens_on_Hf": 0.56}}, "Si_O_Si_bridges": 44, "oxygens_on_one_Si": 8, "O_O_bonds": 0}, "structure_from_the_learned_potentials": {"cell_angstrom": [10.5, 10.5, 30.0], "elements": "O O O O O Si Si O Si Si Si O Si Si O O O Si O Si Si O O Si Si Si O O O O O Si O O O O O O O O Si O O O Si O O O O O O O O Si O O O Si Si O Si Si Si O Si O Si O O O O O Hf O O O Hf O Hf O O O O O O O Hf O O O Hf Hf O O O O Hf O O O O O O Hf Hf O Hf O Hf O O Hf O O Hf Hf O O Hf O Hf O Hf O Hf O Hf O O Hf O Hf O O Hf O O O O O O O Hf Hf P B O B O O B O O P O O O O O O O O P O O P B O", "tags": "101011000000111100101101001100010011001110100001010111001011010010110110211222221212112212212221212111111112222111222112211211122212121221211211111111111111111111111111", "positions_angstrom": [[9.569, 7.58, 10.658], [6.463, 9.793, 5.464], [8.49, 5.978, 12.399], [7.145, 3.904, 5.845], [7.546, 3.625, 11.647], [9.199, 0.922, 9.151], [5.062, 9.721, 6.302], [4.737, 3.018, 6.388], [2.286, 0.317, 6.382], [1.471, 7.931, 7.651], [6.609, 5.971, 8.737], [3.157, 4.156, 8.118], [2.342, 6.301, 11.509], [9.771, 6.161, 11.398], [1.145, 8.251, 9.233], [2.935, 7.849, 11.553], [5.326, 6.929, 8.363], [5.747, 4.28, 6.58], [3.64, 2.062, 14.014], [3.699, 2.698, 7.578], [0.037, 8.817, 10.294], [5.87, 5.507, 12.669], [3.79, 0.089, 5.746], [7.115, 2.385, 12.613], [8.681, 3.822, 6.413], [6.807, 9.943, 8.732], [9.628, 10.061, 9.894], [2.814, 0.071, 10.448], [4.597, 8.189, 6.193], [6.177, 4.528, 8.131], [0.676, 4.201, 8.757], [3.697, 1.491, 10.148], [8.748, 3.639, 8.033], [8.982, 10.395, 5.525], [0.792, 6.175, 12.036], [6.804, 5.857, 10.324], [1.889, 9.407, 7.094], [8.011, 6.479, 8.017], [9.683, 2.255, 9.956], [7.587, 0.88, 8.974], [2.181, 4.134, 9.393], [4.516, 2.015, 8.797], [4.477, 4.251, 14.362], [9.978, 0.842, 7.741], [9.97, 1.032, 6.126], [5.452, 10.163, 7.842], [8.366, 7.775, 5.702], [2.606, 2.777, 10.297], [2.732, 6.909, 7.399], [0.849, 9.315, 11.617], [0.962, 0.732, 5.518], [4.946, 1.054, 11.07], [7.324, 0.925, 11.917], [2.449, 9.466, 11.621], [9.45, 2.54, 5.766], [2.49, 1.681, 7.255], [4.103, 6.698, 13.922], [7.912, 9.303, 6.043], [3.174, 0.608, 14.367], [6.448, 9.45, 10.22], [9.066, 6.73, 6.757], [7.205, 5.201, 11.746], [4.341, 6.862, 7.053], [4.889, 5.607, 6.148], [6.086, 10.463, 11.473], [9.337, 5.275, 6.075], [9.734, 3.746, 9.306], [2.985, 9.961, 13.123], [0.046, 7.358, 7.087], [2.383, 5.589, 10.072], [9.502, 4.923, 10.386], [7.828, 9.237, 7.677], [9.516, 9.489, 22.996], [9.481, 5.975, 20.843], [6.929, 6.125, 19.959], [0.129, 0.739, 22.716], [6.848, 7.739, 24.087], [5.697, 2.489, 24.526], [4.257, 2.487, 23.006], [2.888, 9.481, 24.468], [1.523, 8.762, 19.789], [0.444, 5.99, 24.532], [1.415, 4.957, 17.376], [5.697, 5.992, 24.526], [3.415, 4.135, 18.39], [3.734, 9.69, 20.901], [6.849, 4.24, 24.092], [2.887, 5.984, 24.48], [4.032, 2.513, 20.869], [0.13, 4.237, 22.719], [9.514, 2.489, 22.999], [3.23, 7.664, 20.311], [2.851, 0.738, 22.521], [5.377, 4.237, 22.71], [2.888, 2.48, 24.485], [6.592, 9.799, 20.214], [9.515, 5.989, 22.995], [6.443, 9.164, 17.082], [0.445, 2.486, 24.536], [7.664, 0.843, 15.955], [9.059, 0.953, 18.575], [2.395, 10.36, 17.334], [9.898, 9.685, 20.935], [4.734, 8.57, 14.158], [10.446, 7.394, 19.725], [4.109, 5.947, 20.901], [1.458, 10.414, 20.925], [5.378, 7.735, 22.701], [4.26, 5.985, 23.006], [2.854, 7.725, 22.52], [8.136, 2.493, 24.464], [8.26, 0.595, 20.368], [5.727, 2.304, 15.257], [1.744, 6.344, 19.95], [1.597, 7.734, 24.105], [1.595, 4.234, 24.112], [8.105, 4.239, 22.507], [1.296, 1.164, 19.634], [6.724, 7.887, 19.15], [8.104, 0.743, 22.507], [6.845, 0.74, 24.089], [10.344, 6.688, 17.923], [5.143, 0.893, 20.221], [8.136, 9.49, 24.457], [2.945, 4.252, 20.322], [1.14, 3.716, 20.084], [8.664, 10.075, 17.158], [2.852, 4.227, 22.528], [0.446, 9.487, 24.533], [4.262, 9.486, 22.998], [9.383, 2.342, 20.856], [1.597, 0.735, 24.107], [6.784, 1.991, 20.278], [0.133, 7.74, 22.711], [8.091, 4.562, 20.326], [5.697, 9.489, 24.519], [8.137, 5.993, 24.459], [3.686, 8.084, 15.985], [8.107, 7.737, 22.504], [8.499, 8.338, 15.993], [8.582, 8.63, 18.796], [5.375, 0.739, 22.704], [4.283, 9.655, 17.336], [10.47, 2.652, 18.963], [1.253, 0.576, 16.61], [2.943, 6.991, 16.352], [3.347, 5.207, 12.275], [0.889, 6.227, 17.211], [6.883, 6.802, 17.301], [5.617, 9.46, 12.642], [2.812, 4.919, 17.495], [1.582, 7.128, 16.41], [7.799, 3.353, 16.368], [7.079, 7.896, 16.281], [9.043, 4.038, 18.793], [4.327, 10.315, 15.231], [5.588, 2.73, 12.911], [3.554, 5.861, 16.799], [7.931, 2.382, 14.015], [1.73, 0.679, 15.106], [4.56, 8.175, 18.786], [4.814, 0.713, 18.339], [7.293, 2.299, 15.499], [0.05, 10.132, 16.549], [6.347, 7.759, 14.948], [4.481, 5.352, 13.342], [4.906, 2.763, 14.144], [0.88, 1.941, 17.128]]}, "structure_after_r2SCAN": {"cell_angstrom": [10.5, 10.5, 30.0], "elements": "O O O O O Si Si O Si Si Si O Si Si O O O Si O Si Si O O Si Si Si O O O O O Si O O O O O O O O Si O O O Si O O O O O O O O Si O O O Si Si O Si Si Si O Si O Si O O O O O Hf O O O Hf O Hf O O O O O O O Hf O O O Hf Hf O O O O Hf O O O O O O Hf Hf O Hf O Hf O O Hf O O Hf Hf O O Hf O Hf O Hf O Hf O Hf O O Hf O Hf O O Hf O O O O O O O Hf Hf P B O B O O B O O P O O O O O O O O P O O P B O", "tags": "101011000000111100101101001100010011001110100001010111001011010010110110211222221212112212212221212111111112222111222112211211122212121221211211111111111111111111111111", "positions_angstrom": [[9.542, 7.598, 10.608], [6.463, 9.793, 5.464], [8.476, 6.04, 12.386], [7.145, 3.904, 5.845], [7.485, 3.7, 11.674], [9.18, 0.938, 9.143], [5.062, 9.721, 6.302], [4.737, 3.018, 6.388], [2.286, 0.317, 6.382], [1.471, 7.931, 7.651], [6.609, 5.971, 8.737], [3.157, 4.156, 8.118], [2.32, 6.405, 11.498], [9.748, 6.196, 11.379], [1.136, 8.274, 9.226], [2.887, 7.961, 11.562], [5.326, 6.929, 8.363], [5.747, 4.28, 6.58], [3.515, 2.237, 13.982], [3.699, 2.698, 7.578], [0.013, 8.839, 10.277], [5.856, 5.643, 12.698], [3.79, 0.089, 5.746], [7.023, 2.475, 12.644], [8.681, 3.822, 6.413], [6.807, 9.943, 8.732], [9.586, 10.066, 9.869], [2.77, 0.146, 10.471], [4.597, 8.189, 6.193], [6.177, 4.528, 8.131], [0.676, 4.201, 8.757], [3.681, 1.537, 10.161], [8.748, 3.639, 8.033], [8.982, 10.395, 5.525], [0.769, 6.245, 12.005], [6.789, 5.892, 10.322], [1.889, 9.407, 7.094], [8.011, 6.479, 8.017], [9.67, 2.264, 9.955], [7.574, 0.899, 8.935], [2.184, 4.177, 9.398], [4.516, 2.015, 8.797], [4.428, 4.406, 14.37], [9.978, 0.842, 7.741], [9.97, 1.032, 6.126], [5.452, 10.163, 7.842], [8.366, 7.775, 5.702], [2.62, 2.837, 10.309], [2.732, 6.909, 7.399], [0.788, 9.371, 11.603], [0.962, 0.732, 5.518], [4.922, 1.104, 11.079], [7.264, 1.007, 11.966], [2.382, 9.569, 11.662], [9.45, 2.54, 5.766], [2.49, 1.681, 7.255], [4.156, 6.883, 14.007], [7.912, 9.303, 6.043], [3.02, 0.805, 14.396], [6.445, 9.511, 10.243], [9.066, 6.73, 6.757], [7.168, 5.28, 11.772], [4.341, 6.862, 7.053], [4.889, 5.607, 6.148], [6.054, 10.518, 11.502], [9.337, 5.275, 6.075], [9.732, 3.755, 9.312], [2.838, 10.124, 13.171], [0.046, 7.358, 7.087], [2.388, 5.633, 10.08], [9.496, 4.936, 10.385], [7.828, 9.237, 7.677], [9.303, 10.084, 23.163], [9.337, 6.463, 20.971], [6.789, 6.584, 20.146], [-0.084, 1.334, 22.883], [6.635, 8.333, 24.254], [5.483, 3.083, 24.693], [4.044, 3.082, 23.173], [2.675, 10.075, 24.636], [1.249, 9.233, 20.092], [0.231, 6.584, 24.699], [1.346, 5.266, 17.498], [5.484, 6.587, 24.693], [3.328, 4.505, 18.602], [3.56, 10.271, 21.043], [6.636, 4.834, 24.259], [2.674, 6.578, 24.647], [3.841, 3.072, 21.035], [-0.083, 4.832, 22.886], [9.301, 3.084, 23.166], [3.042, 8.232, 20.478], [2.638, 1.332, 22.688], [5.164, 4.832, 22.877], [2.675, 3.074, 24.652], [6.478, 10.39, 20.301], [9.302, 6.584, 23.162], [6.362, 9.62, 17.238], [0.232, 3.081, 24.703], [7.605, 1.272, 16.175], [8.939, 1.443, 18.746], [2.288, 10.72, 17.432], [9.643, 10.384, 21.123], [4.683, 8.786, 14.299], [10.291, 7.764, 19.777], [3.929, 6.538, 21.079], [1.218, 10.964, 21.119], [5.165, 8.33, 22.868], [4.046, 6.58, 23.172], [2.641, 8.32, 22.687], [7.922, 3.087, 24.631], [8.071, 1.22, 20.554], [5.593, 2.444, 15.258], [1.664, 6.817, 19.974], [1.384, 8.329, 24.272], [1.382, 4.829, 24.279], [7.891, 4.834, 22.674], [1.098, 1.664, 19.783], [6.605, 8.333, 19.362], [7.891, 1.338, 22.674], [6.632, 1.334, 24.256], [10.246, 6.99, 18.005], [4.944, 1.464, 20.345], [7.923, 10.084, 24.624], [2.762, 4.829, 20.491], [0.973, 4.231, 20.207], [8.563, 10.512, 17.402], [2.639, 4.821, 22.695], [0.233, 10.081, 24.7], [4.048, 10.08, 23.165], [9.166, 3.006, 20.993], [1.384, 1.33, 24.274], [6.568, 2.605, 20.406], [-0.081, 8.334, 22.878], [7.963, 4.97, 20.464], [5.484, 10.084, 24.686], [7.923, 6.587, 24.626], [3.734, 8.34, 16.154], [7.894, 8.331, 22.671], [8.439, 8.755, 16.225], [8.507, 8.984, 19.0], [5.162, 1.334, 22.871], [4.205, 10.08, 17.47], [10.362, 3.182, 19.028], [1.147, 0.941, 16.708], [2.967, 7.272, 16.539], [3.344, 5.402, 12.322], [0.855, 6.56, 17.376], [6.746, 7.262, 17.506], [5.53, 9.554, 12.679], [2.753, 5.209, 17.63], [1.625, 7.5, 16.7], [7.54, 3.832, 16.218], [7.016, 8.335, 16.482], [8.88, 4.506, 18.869], [4.176, 10.555, 15.284], [5.49, 2.841, 12.904], [3.516, 6.074, 16.86], [7.81, 2.51, 14.058], [1.6, 0.952, 15.183], [4.421, 8.668, 18.965], [4.651, 1.161, 18.458], [7.146, 2.61, 15.527], [-0.08, 10.528, 16.724], [6.338, 8.171, 15.118], [4.471, 5.538, 13.392], [4.794, 2.909, 14.133], [0.81, 2.33, 17.19]]}, "run_times": ["melt and quench of 2 cells with the learned potential PET-MAD, 64 runs (168 atoms): 2,124 to 6,098 s each on 4 vCPUs (AMD EPYC, Intel Xeon).", "r²SCAN relaxation, 128 runs (168 atoms): 118 to 1,279 s each on 16 vCPUs (AMD EPYC, Intel Xeon).", "HSE06 single point, 4 runs (168 atoms): 417 to 1,063 s each on 16 vCPUs (AMD EPYC, Intel Xeon)."]}